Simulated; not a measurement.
{"formula": "FeNi2P", "space_group": "Pnma", "property": "electric field gradients and quadrupole couplings", "method": {"name": "r²SCAN", "program": "our DFT code", "known_error": "In our tests on 74 crystals, none a known magnet or with a U, 83 quadrupole couplings lay typically 10% from the measured ones, but small ones can be far off, and in four salts with nearly degenerate d orbitals Fe's Mössbauer splittings were mostly 1.6 to 3 times too large."}, "notes": ["The gradients are for atoms at rest. Vzz is the tensor's principal value of largest size. A coupling is the size of eQVzz/h, for the isotope's tabulated quadrupole moment Q (Stone, IAEA, INDC(NDS)-0833, 2021).", "The gradient at Ni is less sure than the known error says. In our repeats of gradients over 0.3 × 10²¹ V/m² that passed our other checks, our DFT code's and VASP's sizes differed by over a quarter at 17 of 48 sites of Ni and 12 of 44 of Ir, against 4% of all others.", "The gradients are those of the magnetic state, whose order, uneven filling of the orbitals or slight distortion can give a site a gradient or an asymmetry that the structure's symmetry forbids. Where it makes a site's atoms differ, the largest is given. An NQR line leaves out the hyperfine field of that order, which would split it.", "The remaining notes are on the crystal's structure and ground state.", "r²SCAN puts the magnetic metals Cr, Fe and Co too low in energy beside many of their compounds, so one that has been made can seem unstable, most of all where that element is among its competing phases.", "r²SCAN can give a metal moments that are too large, or that the real one lacks, and can choose the wrong order."], "caution": "Some of these results are doubtful; see the notes after them.", "values": {"sites": {"Fe": {"Vzz_1e21_V_per_m2": -5.39, "asymmetry": 0.28}, "Ni": {"Vzz_1e21_V_per_m2": -2.97, "asymmetry": 0.41, "Vzz_axis": "at 85° to its shortest bond (to P)", "isotope": "61Ni", "quadrupole_coupling_size_MHz": 11.7, "highest_NQR_line_MHz": 5.99}, "P": {"Vzz_1e21_V_per_m2": 1.79, "asymmetry": 0.05}}}, "structure": {"cell": {"a": 6.357, "b": 6.407, "c": 4.436}, "sites": [["Fe", "4c", 0.0407, 0.25, 0.1107], ["Ni", "8d", 0.1749, 0.0572, 0.6043], ["P", "4c", 0.3809, 0.25, 0.8943]], "relaxed_in": "r²SCAN", "starting_structure": "a calculated one from the Alexandria database"}, "ground_state": {"method": "r²SCAN", "program": "our DFT code", "energy_above_hull_meV_per_atom": 55, "magnetic_order": "ferromagnetic", "kind_of_order_is_decided_in_this_method": false}, "notes_on_the_results": {"notes": ["By Löwdin's projections, Ni's d orbitals hold 8.91 electrons, and dxy + dx²−y² − (dxz + dyz)/2 − dz² is −0.16, with z along the axis of Vzz. These counts move charge from anions to cations, so they compare only between sites with like neighbours, and to about 0.03 electron. A positive imbalance makes Vzz more positive, but uneven p orbitals, which aren't counted, often outweigh it.", "At Fe and P, a coarser mesh of k-points may change the gradient by up to a quarter, or by 0.04 × 10²¹ V/m² where it is small.", "The remaining notes are on the crystal's structure and ground state.", "The magnetic order is undecided, since the lowest states are too close to rank with confidence."]}, "run_times": {"this_property": ["Our DFT code, r²SCAN single point with electric field gradients, 2 runs (16 atoms, spin-polarised): 56 s (504 k-points) and 3.0 min (980 k-points) on 16 vCPUs (Intel Xeon).", "Our DFT code, r²SCAN single point (16 atoms, 512 k-points, spin-polarised): 1.7 min on 16 vCPUs (Intel Xeon).", "Together these used 91 vCPU-minutes."]}}